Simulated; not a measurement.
{"formula": "CuAg2Au9", "space_group": "P4/mmm", "property": "Bader charges", "method": {"name": "r²SCAN, with Bader's analysis of the density", "program": "our DFT code", "known_error": "In our tests on over 100 crystals, our DFT code's and VASP's mean charges of an element differed by 0.01 e in the median, and by about 0.3 e at most, in perchlorates, where our DFT code's match a calculation with all the electrons."}, "notes": ["A Bader charge is not an oxidation state: in a salt it's usually smaller, and in an alloy it also counts how the atoms share the space.", "Our own script averages the atoms' charges, and gives any maximum of the density on a bond between two like atoms of a non-metal or metalloid to those atoms.", "Electrons between the atoms, as in an electride, count as an atom's unless the density has a maximum there.", "The values leave out spin–orbit coupling."], "structure": {"cell": {"a": 4.081, "c": 12.235}, "sites": [["Cu", "1a", 0, 0, 0], ["Ag", "2g", 0, 0, 0.3298], ["Au", "1c", 0.5, 0.5, 0], ["Au", "2e", 0, 0.5, 0.5], ["Au", "2h", 0.5, 0.5, 0.3296], ["Au", "4i", 0, 0.5, 0.159]], "relaxed_in": "r²SCAN", "starting_structure": "a calculated one from the Alexandria database"}, "values": {"mean_charges_e": {"Cu": 0.43, "Ag": 0.29, "Au": -0.11}, "mean_basin_volumes_Å3": {"Cu": 11.5, "Ag": 15.1, "Au": 18.0}}, "ground_state": {"method": "r²SCAN", "program": "our DFT code", "energy_above_hull_meV_per_atom": 9, "magnetic_order": "none"}, "run_times": {"this_property": ["Our DFT code, r²SCAN single point with Bader charges (12 atoms, 432 k-points): 71 s on 4 vCPUs (Intel Xeon)."]}}